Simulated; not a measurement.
{"formula": "CsTl(HF2)2", "space_group": "I422", "property": "relaxed structure and formation energy", "method": {"name": "r²SCAN", "program": "our DFT code", "known_error": "On oxides and halides in our tests, it missed measured formation enthalpies by 0.07 eV per atom and volumes by 1% on average. Its competing phases and elements may have used any of our builds. Put on one zero, their energies agreed within 0.13 meV per atom in nine of ten, but about one magnetic run in fifty ended in another state."}, "notes": ["A learned potential took the relaxation's first steps, and DFT finished it. No distortion of lower symmetry was looked for, except any that an order of spins or orbitals brings, so the crystal may be unstable against one.", "The values with spin–orbit coupling rest on a further run, with no atom moved. All the others leave it out. In our tests on six compounds, our DFT code and VASP differed by 0.01 eV per atom on average in the coupling's effect on the formation energy.", "The hull is built from a list of measured and predicted phases of these elements, in the same method. Most of those were relaxed by a learned potential and then loosely by DFT, which in a few left the potential's cell as it was.", "Without spin–orbit coupling, which lowers free atoms of Tl, Pb, Bi and Po, the cohesive energy is too high.", "The formation energy leaves out zero-point energy, which matters with so much hydrogen.", "The formation energy is relative to bcc Cs, hcp Tl, H₂ molecules and F₂ molecules.", "Our list of phases has no other structure of this formula, so none was compared.", "Without spin–orbit coupling, the gap in r²SCAN of a halide of Tl or Pb is typically about 10% too narrow.", "With spin–orbit coupling a gap in r²SCAN is usually too narrow, so it needn't be nearer the real one than the gap without."], "structure": {"cell": {"a": 5.962, "c": 7.569}, "sites": [["Cs", "2a", 0, 0, 0], ["Tl", "2b", 0, 0, 0.5], ["H", "4d", 0, 0.5, 0.25], ["F", "8j", 0.1351, 0.6351, 0.25]], "relaxed_in": "r²SCAN", "before_relaxation": {"source": "a calculated one from the Open Quantum Materials Database", "space_group": "I422", "cell": {"a": 5.767, "c": 7.04}, "sites": [["Cs", "2a", 0, 0, 0], ["Tl", "2b", 0, 0, 0.5], ["H", "4d", 0, 0.5, 0.25], ["F", "8j", 0.1397, 0.6397, 0.25]]}}, "values": {"formation_energy_eV_per_atom": -2.108, "energy_above_hull_meV_per_atom": 15, "cohesive_energy_eV_per_atom": 3.48, "band_gap_eV": 5.64, "gap_is_direct": false, "least_direct_gap_eV": 6.15, "density_g_per_cm3": 5.13, "volume_Å3_per_atom": 16.82, "magnetic_order": "none", "formation_energy_with_spin_orbit_eV_per_atom": -2.083, "band_gap_with_spin_orbit_eV": 5.11, "least_direct_gap_with_spin_orbit_eV": 5.44, "dimensions_of_bonding": 3, "is_polar": false, "nearest_neighbours_Å": {"H–F": 1.14, "Cs–F": 2.99, "Tl–F": 2.99}, "neighbours": {"Cs": "8 F at 2.99 Å", "Tl": "8 F at 2.99 Å", "H": "2 F at 1.14 Å (180° apart)", "F": "1 H at 1.14 Å, 2 Cs at 2.99 Å and 2 Tl at 2.99 Å"}, "shortest_distances_of_other_pairs_Å": {"Cs–Tl": 3.78}, "lowest_mixture_of_other_formulas": [{"formula": "CsH2F3", "space_group": "P2_12_12_1", "share_of_atoms": 0.75, "formation_energy_eV_per_atom": -2.204, "structure_is_from": "the Materials Project"}, {"formula": "TlF", "space_group": "Pbcm", "share_of_atoms": 0.25, "formation_energy_eV_per_atom": -1.882, "structure_is_from": "the Materials Project"}], "energy_above_that_mixture_meV_per_atom": 15}, "notes_on_the_results": {"notes": ["Through its 8 F, Tl shares corners with 8 Tl. That count leaves out Cs.", "No moments survive from a start with parallel spins.", "The band gap is indirect, from the zone-boundary point k = (0, 0, 1) to the zone-boundary point k = (0.5, 0, 0.5). The least direct gap lies at the zone-boundary point k = (0.5, 0, 0.5). Here k is in the reciprocal axes of the conventional cell."]}, "run_times": {"relaxation_and_ground_state": ["The learned potential PET-MAD, first guess at the structure, which DFT may not use (8 atoms): 13 s on 4 vCPUs (AMD EPYC).", "Our DFT code, r²SCAN single point, 3 runs (8 atoms): from 6 s (75 k-points) to 10 s (7×7×7 k-mesh) on 4 vCPUs (Intel Xeon), summing to 24 s.", "Our DFT code, r²SCAN relaxation (8 atoms, 75 k-points, 4 steps): 11 s on 4 vCPUs (Intel Xeon).", "Our DFT code, r²SCAN single point with band energies, 2 runs (8 atoms, 75 k-points): 11 s (bands at 58 k-points) and 13 s (bands at 56 k-points) on 4 vCPUs (Intel Xeon).", "Our DFT code, r²SCAN+SOC single point with band energies (8 atoms, 75 k-points, bands at 10 k-points): 13 s on 4 vCPUs (Intel Xeon).", "Our DFT code, r²SCAN+SOC single point with band energies (8 atoms, 75 k-points, with a search for the band edges over many further k-points): 9 s on 16 vCPUs (Intel Xeon).", "Together these used 8.1 vCPU-minutes."]}}